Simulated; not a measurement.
{"formula": "Zr5C3As2", "space_group": "R-3m", "property": "relaxed structure and formation energy", "method": {"name": "r²SCAN", "program": "dft", "known_error": "On compounds other than oxides and halides in our tests, it missed measured formation enthalpies by 0.06 eV per atom and volumes by 1.6% on average. Its competing phases and elements may have used one too. Put on one zero, their energies agreed within 0.13 meV per atom in nine of ten, but about one magnetic run in fifty ended in another state."}, "notes": ["A learned potential took the relaxation's first steps, and DFT finished it. No distortion of lower symmetry was looked for, except any that an order of spins or orbitals brings, so the crystal may be unstable against one.", "The hull is built from a list of measured and predicted phases of these elements, in the same method. Most of those were relaxed by a learned potential and then loosely by DFT, which in a few left the potential's cell as it was.", "In our tests the cohesive energies of 22 transition metals missed by 0.4 eV per atom on average, and a compound carries its elements' errors in proportion.", "The states at the Fermi level are averaged over about 0.1 eV.", "A label such as Zr1 counts that element's sites, in the structure's order.", "Our list of phases has no other structure of this formula, so none was compared."], "structure": {"cell": {"a": 3.46, "c": 45.658}, "sites": [["Zr", "3a", 0, 0, 0], ["Zr", "6c", 0, 0, 0.1944], ["Zr", "6c", 0, 0, 0.277], ["C", "3b", 0, 0, 0.5], ["C", "6c", 0, 0, 0.3636], ["As", "6c", 0, 0, 0.0979]], "relaxed_in": "r²SCAN", "before_relaxation": {"source": "a calculated one, made by putting other elements into a structure from the Materials Project or the Crystallography Open Database and relaxing it with the learned potential PET-OMat", "space_group": "R-3m", "cell": {"a": 3.436, "c": 46.272}, "sites": [["Zr", "3a", 0, 0, 0], ["Zr", "6c", 0, 0, 0.1941], ["Zr", "6c", 0, 0, 0.2775], ["C", "3b", 0, 0, 0.5], ["C", "6c", 0, 0, 0.3634], ["As", "6c", 0, 0, 0.0977]]}}, "values": {"formation_energy_eV_per_atom": -1.118, "energy_above_hull_meV_per_atom": 16, "cohesive_energy_eV_per_atom": 6.82, "band_gap_eV": 0.0, "states_at_fermi_level_per_eV_per_atom": 0.39, "unenhanced_sommerfeld_coefficient_mJ_per_K2_per_mol_of_atoms": 0.93, "density_g_per_cm3": 6.76, "volume_Å3_per_atom": 15.78, "magnetic_order": "none", "dimensions_of_bonding": 3, "is_polar": false, "nearest_neighbours_Å": {"Zr–C": 2.32, "Zr–As": 2.74}, "neighbours": {"Zr1": "6 C at 2.43 Å and 12 Zr (6 at 3.26 and 6 at 3.46 Å) [ZrC₆ octahedron]", "Zr2": "3 C at 2.37 Å, 3 As at 2.74 Å and 10 Zr (3 at 3.23, 6 at 3.46 and 1 at 3.77 Å) [ZrC₃As₃ octahedron, angles 78 to 94°]", "Zr3": "3 C at 2.32 Å, 3 As at 2.76 Å and 10 Zr (3 at 3.26, 6 at 3.46 and 1 at 3.77 Å) [ZrC₃As₃ octahedron, angles 78 to 96°]", "C1": "6 Zr at 2.37 Å", "C2": "6 Zr (3 at 2.32 and 3 at 2.43 Å)", "As": "6 Zr (3 at 2.74 and 3 at 2.76 Å)"}, "lowest_mixture_of_other_formulas": [{"formula": "ZrC", "space_group": "Fm-3m", "share_of_atoms": 0.6, "formation_energy_eV_per_atom": -1.003, "structure_is_from": "the Materials Project"}, {"formula": "ZrAs", "space_group": "P6_3/mmc", "share_of_atoms": 0.4, "formation_energy_eV_per_atom": -1.332, "structure_is_from": "the Materials Project"}], "energy_above_that_mixture_meV_per_atom": 16}, "notes_on_the_results": {"notes": ["Through its 6 C, Zr1 shares edges with 12 Zr, and corners with 6 Zr (Zr–C–Zr 176°). Through their 3 C and 3 As, Zr2 and Zr3 each share a face with 1 Zr, edges with 9 Zr, and corners with 9 Zr (Zr–C/As–Zr 137 to 180°).", "The formation energy is relative to ω-Zr (lower in r²SCAN than its usual form), graphite and black As (not its usual form).", "No lower state came from starting with parallel spins."]}, "run_times": {"relaxation_and_ground_state": ["The learned potential PET-MAD, first guess at the structure, which DFT may not use (10 atoms): 11 s on 4 vCPUs (Intel Xeon).", "r²SCAN single point, 4 runs (10 atoms): from 6 s (200 k-points, light settings) to 18 s (675 k-points) on 4 vCPUs, summing to 47 s.", "r²SCAN single point (10 atoms, 200 k-points, spin-polarised, light settings): 3 s on one H100 GPU.", "r²SCAN relaxation (10 atoms, 242 k-points, 7 steps): 5 s on 16 vCPUs (AMD EPYC 9R45).", "r²SCAN single point with band energies (10 atoms, 361 k-points, bands at 165 k-points): 20 s on 4 vCPUs (Intel Xeon Platinum 8488C).", "Together these used 6.5 vCPU-minutes and 3 s of an H100."]}}